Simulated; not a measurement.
{"property": "core-level binding energies and their shifts (XPS)", "surface": "bare Ta(110)", "species": "EtOH (ethanol), adsorbed whole. Its O is bonded to 2 Ta of the surface.", "structure_from": "r²SCAN+rVV10 in our DFT code relaxed it, after a search with a learned potential. It's the lowest structure found in which the adsorbate stays whole, but the search also met a lower product of a reaction. In that functional it lies at -1.24 eV from the clean slab and the free adsorbate.", "series": ["Core levels after adsorption of water and the alcohols, ROH, on bare Ta(110), changing the group R", "Core levels after adsorption of ethyl compounds, EtX, on bare Ta(110), changing the head group X", "Core levels after adsorption of EtOH on the close-packed faces of bare metals, changing the metal"], "slab": "The slab was cut from the bulk crystal, with 4 atomic layers. The lowest 2 are held at the bulk's places. Here its cell has 64 Ta, 2 C, O and 6 H in all, on 1.23 nm², which makes 0.81 of the added species per nm².", "definition": "A binding energy is the energy that takes one electron out of that atom's core shell, with the other electrons relaxed and the nuclei held, as in the main line of an X-ray photoelectron spectrum (XPS). It counts from the Fermi level. For a shift from a gas, the clean face's work function is added. A shift is this line less the other, so that a positive one is a higher binding energy. Its initial-state part is the change in the depth of the shell's Kohn–Sham level without a hole, and its final-state part is the rest, which is negative where the hole is better screened. Satellites, multiplets and vibrations are left out.", "method": "Plane-wave PAW DFT in VASP 6.6.1, in r²SCAN, RPBE and PBEsol, all on that one structure, with a cutoff of 450 eV, real-space projectors, Gaussian smearing of 0.15 eV, a shifted 3×3 mesh, and the Coulomb kernel cut off across the vacuum. The PAW files are Ta_pv, C, O and H. Each energy is the difference of two self-consistent total energies, with and without the hole (ΔSCF). The hole is spherical and has no spin, and the rest of the core is frozen. The runs have no spin. The electron goes to the Fermi level. Our own classical correction, for a charge and its mirror image with the calculated dipole, takes out the repulsion of the hole's periodic images. Charges are Bader's, from critic2, and count the hole's own. They're only a rough guide to a shift, since a hole makes its atom's basin swell, and the border between two atoms of one element moves easily. So a species' gain of Bader electrons overstates what the hole draws from the slab, most of all where its atom is bonded to the surface. A bond here is a distance within about 0.4 Å of the sum of two covalent radii.", "scale": "The calculation gives only differences, so each functional is made to match one measured line of each element, which no shift depends on: O 1s at 539.9 eV in H2O gas (as given by Ozaki et al., 2016); C 1s at 290.84 eV in CH4 gas (as given by Wang and Chong, 2025); Ta 4f7/2 at 21.6 eV from the Fermi level in tantalum (as given by the X-Ray Data Booklet).", "known_errors": "Our lab check was on faces of metals, clean and with atoms or small molecules. r²SCAN missed 19 measured shifts of the substrate's own top atoms by 0.07 eV on average, or 20% of their mean size (RPBE by 0.06 eV and PBEsol by 0.06 eV), and by 0.1 at most, and had the right sign in 15 of the 15 of 0.2 eV or more. It missed 34 binding energies by 0.20 eV on average, or 0.05% (RPBE by 0.26 eV and PBEsol by 0.27 eV), and by 0.7 at most. In a change of those from one species or surface to another it missed by 0.29 eV, or 23% of the changes' mean size. That met our own marks. On the molecules by which we chose the PAW files, r²SCAN's shifts differed on average from those of all-electron PySCF, whose whole core relaxes, by 0.03 eV for O (2%; 8 molecules; 0.05 eV in the final-state part alone), 0.05 eV for C (1%; 10 molecules; 0.03 eV in the final-state part alone) and 0.19 eV for Ta (6%; 3 molecules; 0.07 eV in the final-state part alone). In tests on Al, Cu or Ru, a line moved by 0.02 eV on average and 0.07 at most with the holes twice as far apart, at the same coverage (6 holes, in PBEsol); by 0.01 eV on average and 0.02 at most with a finer k-mesh (6 holes, in PBEsol); by 0.04 eV on average and 0.14 at most with a cutoff of 600 eV and exact projectors (6 holes, in r²SCAN). At the top of a tall species the holes' distance moved one by 0.11 eV. No thicker slab of a metal was tested. No shift of a surface species from a free molecule was checked against measurements, and such a one also has the error of the face's vacuum level. The lines are for this coverage, and include the field of the species in the other cells. In three PBEsol tests outside metals, a quarter of the coverage moved a line by 0.14 to 0.37 eV, or 14 to 27% of the species' change to the vacuum level. A line also depends on its structure: bonds 0.02 Å shorter moved one molecule's Hf 4f by 0.22 eV.", "substrate": {"about": "Its own lines are of a hole in a supercell of 64 atoms of the bulk crystal, at the slab's calculated lattice. The scales' crystals have lattices of their own, so even a pure metal's line can differ a little from the one that sets its scale.", "binding_energy_eV": {"Ta 4f7/2": {"r²SCAN": 21.57, "RPBE": 21.57, "PBEsol": 21.57}}, "clean_face's_work_function_eV": {"r²SCAN": 4.89, "RPBE": 4.66, "PBEsol": 4.88}, "work_function_with_the_species_in_r²SCAN_eV": 4.01}, "lines": [{"line": "O 1s", "atom": "O1", "which_is": "O in EtOH, bonded to H and C, and to 2 Ta of the surface", "atoms_like_it_with_itself": 1, "bond_lengths_ang": {"H": [0.98], "C": [1.48], "surface Ta": [2.36, 2.39]}, "height_over_the_clean_face's_outermost_heavy_atom_ang": 1.9, "binding_energy_eV": {"r²SCAN": 533.74, "RPBE": 533.72, "PBEsol": 533.81}, "shifts": [{"from": "free EtOH's O bonded to H and C", "eV": {"r²SCAN": -0.13, "RPBE": -0.35, "PBEsol": -0.14}, "initial-state_part_in_r²SCAN_eV": 3.7, "final-state_part_in_r²SCAN_eV": -3.83}], "in_r²SCAN": {"bader_charge_without_and_with_the_hole_e": [-1.32, -0.96], "species'_gain_of_bader_electrons_with_the_hole": 0.59, "correction_for_the_hole's_images_already_included_eV": -0.01}}, {"line": "C 1s", "atom": "C2", "which_is": "C in EtOH, bonded to 2 H, O and C", "atoms_like_it_with_itself": 1, "bond_lengths_ang": {"H": [1.09, 1.09], "O": [1.48], "C": [1.5]}, "height_over_the_clean_face's_outermost_heavy_atom_ang": 3.1, "binding_energy_eV": {"r²SCAN": 286.6, "RPBE": 286.5, "PBEsol": 286.48}, "shifts": [{"from": "free EtOH's C bonded to 2 H, O and C", "eV": {"r²SCAN": -0.86, "RPBE": -1.1, "PBEsol": -0.99}, "initial-state_part_in_r²SCAN_eV": 2.09, "final-state_part_in_r²SCAN_eV": -2.95}], "in_r²SCAN": {"bader_charge_without_and_with_the_hole_e": [0.44, -0.73], "species'_gain_of_bader_electrons_with_the_hole": 0.58, "correction_for_the_hole's_images_already_included_eV": -0.03}}, {"line": "C 1s", "atom": "C3", "which_is": "C in EtOH, bonded to 3 H and C", "atoms_like_it_with_itself": 1, "bond_lengths_ang": {"H": [1.09, 1.09, 1.09], "C": [1.5]}, "height_over_the_clean_face's_outermost_heavy_atom_ang": 4.0, "binding_energy_eV": {"r²SCAN": 285.53, "RPBE": 285.56, "PBEsol": 285.47}, "shifts": [{"from": "free EtOH's C bonded to 3 H and C", "eV": {"r²SCAN": -0.32, "RPBE": -0.49, "PBEsol": -0.41}, "initial-state_part_in_r²SCAN_eV": 1.7, "final-state_part_in_r²SCAN_eV": -2.02}], "in_r²SCAN": {"bader_charge_without_and_with_the_hole_e": [0.02, -1.14], "species'_gain_of_bader_electrons_with_the_hole": 0.39, "correction_for_the_hole's_images_already_included_eV": -0.12}}, {"line": "Ta 4f7/2", "atom": "Ta4", "which_is": "surface Ta bonded to 10 Ta, and to O of the species", "atoms_like_it_with_itself": 2, "bond_lengths_ang": {"Ta": "2.79 to 3.39", "species O": [2.36]}, "height_over_the_clean_face's_outermost_heavy_atom_ang": 0.1, "binding_energy_eV": {"r²SCAN": 22.08, "RPBE": 22.06, "PBEsol": 22.07}, "shifts": [{"from": "the substrate's own line", "eV": {"r²SCAN": 0.52, "RPBE": 0.49, "PBEsol": 0.51}, "initial-state_part_in_r²SCAN_eV": 0.65, "final-state_part_in_r²SCAN_eV": -0.13}], "in_r²SCAN": {"bader_charge_without_and_with_the_hole_e": [0.07, -0.63], "correction_for_the_hole's_images_already_included_eV": 0.0}}], "agreement_of_the_functionals": {"shifts_whose_sign_they_agree_on": 4, "shifts_whose_sign_they_disagree_on": 0, "their_mean_span": "0.16 eV, or 36% of the shifts' mean size"}, "clean_face's_top_atoms'_binding_energies_in_r²SCAN_eV": ["Ta bonded to 10 Ta, 0.0 Å deep: 21.91", "Ta bonded to 14 Ta, 2.2 Å deep: 21.58"], "structure": {"about": "In Å, with z along the outward normal. The atoms with lines are numbered, and the rest of the species and the slab's nearest atoms follow.", "cell_ang": [[11.41, 0.0, 0.0], [-3.803, 10.757, 0.0], [0.0, 0.0, 22.0]], "atoms": ["O1 0.00 0.00 0.00", "C2 -0.83 -0.26 1.21", "C3 -0.90 0.97 2.06", "Ta4 0.41 -1.39 -1.87", "H -1.36 1.79 1.50", "H 0.09 1.29 2.40", "H -1.51 0.76 2.94", "H -0.37 -1.12 1.71", "H -1.80 -0.55 0.80", "H 0.93 0.17 0.27", "Ta -0.56 1.39 -1.86", "Ta 1.35 -4.02 -1.91", "Ta -0.54 -2.69 -4.16", "Ta 1.35 0.00 -4.13", "Ta 3.25 -1.35 -1.92", "Ta 2.40 1.36 -1.97", "Ta -2.54 -1.34 -1.97", "Ta 2.30 -2.69 -4.16", "Ta -1.48 -4.02 -1.92", "Ta -1.50 0.01 -4.13"]}, "run_times": ["the ground state of a slab in VASP, in PBEsol and then RPBE and then r²SCAN (73 atoms): 2,622 s on 16 vCPUs (AMD EPYC).", "a core hole of a slab in VASP, in PBEsol and then RPBE and then r²SCAN, 4 runs (73 atoms): 1,683 to 3,465 s each on 16 vCPUs (AMD EPYC, Intel Xeon)."]}